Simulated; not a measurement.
{"material": "amorphous Si₆₇Ba₃₃ oxide", "nominal_atomic_percent": {"Ba": 12.36, "O": 62.55, "Si": 25.09}, "how_its_cells_were_made": "The learned potential PET-MAD-S 1.6 cooled 6 melts of about 100 atoms (starting temperature 4000 to 4300 K) at 88 to 95 K/ps, with its pressure corrected to DFT's, to 45% of their starting temperature, and then to 300 K in a few ps. VASP, in r²SCAN+rVV10 without spin, then relaxed each glass's atoms and volume at 0 K. Springs kept the hot anions from pairing. So fast a quench leaves more disorder than a real glass has, and the composition may really crystallise or unmix.", "cell": "Number 6 of 6. One cell's values scatter about the glass's.", "atoms_in_the_cell": {"Ba": 13, "O": 63, "Si": 25}, "structure": {"method": "A learned potential's quench, last relaxed in r²SCAN+rVV10 by our DFT code.", "cubic_cell_side_angstrom": 11.538, "positions_angstrom": {"Ba": [[0.41, 9.47, 1.73], [2.08, 4.85, 10.64], [3.5, 3.17, 7.68], [0.4, 7.38, 8.22], [4.04, 8.16, 1.06], [9.4, 4.41, 9.8], [1.42, 1.68, 0.95], [9.24, 8.53, 5.33], [7.58, 0.3, 3.08], [5.57, 3.7, 1.36], [3.32, 5.97, 4.67], [8.42, 0.44, 10.9], [9.58, 1.33, 6.71]], "O": [[11.14, 6.27, 10.64], [8.48, 10.12, 1.33], [2.08, 8.22, 3.8], [2.04, 9.12, 6.34], [7.76, 7.89, 2.58], [2.81, 7.32, 10.06], [10.38, 9.73, 9.52], [3.72, 1.2, 2.82], [11.5, 11.23, 11.38], [5.65, 6.23, 2.09], [0.15, 7.52, 5.63], [9.55, 7.78, 0.65], [2.68, 0.5, 7.2], [1.94, 1.36, 9.36], [8.94, 2.47, 0.96], [10.48, 3.48, 2.96], [7.18, 6.15, 4.36], [6.61, 4.63, 10.87], [5.26, 8.27, 9.78], [9.62, 5.1, 0.93], [0.49, 2.67, 7.63], [5.94, 1.09, 0.09], [2.97, 2.06, 5.23], [7.79, 9.31, 9.42], [6.99, 8.22, 0.1], [5.03, 4.25, 5.91], [3.65, 3.79, 3.27], [0.97, 4.25, 1.2], [1.77, 4.91, 7.01], [10.75, 5.01, 7.76], [7.09, 9.96, 4.75], [6.75, 4.28, 8.31], [0.07, 9.82, 4.51], [4.67, 9.48, 5.89], [5.58, 2.23, 4.35], [0.36, 0.29, 2.83], [4.97, 10.49, 3.39], [8.2, 2.13, 8.88], [0.11, 3.02, 10.25], [9.01, 10.55, 7.38], [9.67, 5.41, 4.43], [2.83, 10.45, 1.83], [3.93, 0.2, 9.98], [7.23, 6.67, 9.38], [4.73, 5.75, 9.19], [0.61, 0.66, 5.51], [8.01, 4.2, 2.73], [1.4, 10.45, 9.23], [2.65, 6.2, 1.76], [3.62, 10.06, 8.26], [2.75, 11.1, 4.57], [11.35, 3.7, 5.48], [3.83, 7.61, 7.55], [10.97, 0.71, 9.01], [0.05, 6.71, 1.71], [6.47, 2.16, 6.84], [0.83, 5.25, 3.66], [9.46, 7.97, 7.8], [5.44, 8.0, 3.93], [9.75, 0.13, 4.45], [7.68, 3.7, 5.23], [5.49, 2.11, 9.21], [3.79, 2.67, 11.13]], "Si": [[0.48, 1.99, 9.11], [2.23, 0.64, 5.67], [9.15, 9.38, 8.44], [6.29, 5.31, 9.5], [1.22, 5.56, 2.07], [8.22, 8.56, 1.15], [6.49, 7.02, 3.14], [3.49, 11.13, 3.1], [3.94, 2.4, 3.93], [3.53, 9.14, 6.98], [0.33, 4.21, 6.98], [4.76, 1.47, 10.6], [6.86, 8.13, 10.01], [6.77, 2.63, 8.39], [11.49, 10.88, 9.83], [2.75, 11.39, 8.84], [1.14, 8.61, 5.01], [11.33, 11.45, 4.25], [5.59, 9.51, 4.57], [8.15, 4.87, 4.21], [11.02, 4.49, 4.13], [4.09, 7.3, 9.14], [9.32, 3.74, 1.81], [10.5, 6.44, 0.54], [6.15, 3.19, 5.59]]}}, "density": {"method": "The volume that VASP's r²SCAN+rVV10 gave after the learned potential's quench.", "known_error": "It was 4% from the measured density (root mean square) in 45 oxide glasses and dense films.", "g_per_cm3": 3.78}, "thermal_conductivity": {"method": "Calculated by the harmonic theory of Allen and Feldman, in r²SCAN+rVV10 without spin, by our plane-wave PAW DFT code. That relaxed the cell's atoms again at its volume, to 0.003 eV/Å, and found its force constants by perturbation theory, at 500 eV and Γ. They were interpolated to 4×4×4 wavevectors, with the long-ranged forces of the Born charges. A mode's diffusivity sums its couplings to the others by the heat flux, and we gave that sum's delta function a Gaussian's standard deviation of 1.2 meV, which is four spacings of the lower half of the modes. The modes have Bose–Einstein statistics, and the structure is frozen at every temperature. Anharmonicity, the long free paths of sound waves, any electrons' heat and a film's interfaces are left out.", "known_error": "It usually reads low, and it failed its check on films. For about 55 bulk oxide glasses at room temperature, it gave a median 0.8 of the measured value, and 0.65 to 1.1 for eight in ten. About a quarter of those were measured as diffusivities, which we multiplied by our own heat capacities. For 19 oxide and nitride films the median was 0.8 too, but that range was 0.5 to 1.6, and it predicted the changes between one laboratory's films no better than assuming none. In–Zn and In–Ga–Zn oxides read 0.45 to 0.75, and no oxide of Hf or Zr could be checked. Other temperatures are nearly unchecked, and the cold values can be much lower still, as Si₃N₄'s was at 100 K.", "at_300_k_w_per_m_k": 0.521, "along_x_y_and_z_at_300_k_w_per_m_k": [0.522, 0.533, 0.509], "by_temperature_w_per_m_k": {"100 K": 0.304, "150 K": 0.387, "200 K": 0.445, "250 K": 0.488, "300 K": 0.521, "400 K": 0.569, "500 K": 0.601, "600 K": 0.621}}, "dielectric_response": {"method": "Perturbation theory in r²SCAN+rVV10 by our DFT code, on a shifted 2×2×2 mesh, with the ions' part from the harmonic modes at Γ. One soft mode can dominate that part in a cell.", "known_error": "These weren't themselves checked against measurements. In 356 oxide cells both constants were a median 2% above those of a method in VASP, whose static constant erred by about 25% against measured oxides. That one was 1.6 to 1.8 times too high for five of nine films with much La or Zr, and only 0.4 to 0.6 of the four highest measured constants, those of Nb₂O₅, SrTa₂O₆, LaLuO₃ and a bismuth borate.", "electronic_dielectric_constant": 2.68, "static_dielectric_constant": 9.95, "mean_born_charges_e": {"Ba": 2.63, "O": -1.79, "Si": 3.14}}, "run_times": ["r²SCAN+rVV10 relaxation, perturbation theory with a field and Allen–Feldman sums in our DFT code (101 atoms): 508 s on 16 vCPUs (AMD EPYC)."]}